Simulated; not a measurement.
{"formula": "La2SeS2", "space_group": "P-3m1", "property": "band gap", "method": {"name": "HSE06, without phonons or spin–orbit coupling, but for the values that name the coupling", "program": "dft", "known_error": "In our tests on 150 semiconductors to which it gave 1 to 4 eV, HSE06 missed the measured gap by 0.3 eV on average, and was up to about 1 eV too narrow in ionic ones."}, "caution": "The crystal's structure or ground state is in some doubt; see the notes after the results.", "structure": {"cell": {"a": 4.666, "c": 7.375}, "sites": [["La", "2d", "1/3", "2/3", 0.2494], ["Se", "1a", 0, 0, 0], ["S", "2d", "1/3", "2/3", 0.6429]], "relaxed_in": "r²SCAN+rVV10", "starting_structure": "a calculated one, made by putting other elements into a structure from the Materials Project or the Crystallography Open Database and relaxing it with the learned potential PET-OMat"}, "values": {"band_gap_eV": 2.97, "gap_type": "indirect", "valence_top_at": "Γ", "conduction_bottom_at": "K", "least_direct_gap_eV": 3.13, "least_direct_gap_at": "Γ", "band_gap_with_spin_orbit_eV": 2.96}, "ground_state": {"method": "r²SCAN+rVV10", "program": "dft", "energy_above_hull_meV_per_atom": 34, "band_gap_eV": 2.43, "magnetic_order": "none"}, "notes_on_the_results": {"notes": ["The gap with spin–orbit coupling is HSE06's, less the 0.01 eV that the coupling takes from the gap in r²SCAN on this structure.", "The remaining notes are on the crystal's structure and ground state.", "The crystal lies 34 meV per atom above another structure of this formula, one from our own calculations in space group Pnma."]}, "run_times": {"this_property": ["HSE06 single point with band energies (5 atoms, 75 k-points, bands at 5 k-points): 11 s on 16 vCPUs (AMD EPYC).", "r²SCAN single point, 2 runs (5 atoms): 6 s (75 k-points) and 9 s (320 k-points) on 4 vCPUs (AMD EPYC).", "r²SCAN single point with band energies, 2 runs (5 atoms, 75 k-points): 6 s (bands at 7 k-points) and 8 s (bands at 69 k-points) on 4 vCPUs (AMD EPYC).", "r²SCAN+SOC single point with band energies (5 atoms, 75 k-points, with a search for the band edges over many further k-points): 8 s on 16 vCPUs (AMD EPYC).", "Together these used 7.0 vCPU-minutes.", "Of these, the runs added for a study of the band edges with spin–orbit coupling (methods run: r²SCAN, r²SCAN+SOC) used 4.1 vCPU-minutes.", "A calculation may also rest on runs that weren't added for it."]}}